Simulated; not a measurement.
{"what": "The passage of one V atom through graphene with a 21.8° tilt boundary of pentagons and heptagons.", "series": ["Metals through graphene with a 21.8° tilt boundary of pentagons and heptagons (the metal changes)", "V through openings in graphene (the opening changes)"], "method": "Plane-wave PAW DFT in our DFT code, with a smooth cutoff about 390 eV, Gaussian smearing of 0.05 eV, a dipole correction and a search for lower electronic states at each minimum and top. Structures, and every value that names no other method, are from r²SCAN+rVV10 on a shifted 2×2 k-mesh, at its own lattice constant. The values of HSE06+rVV10, rev-vdW-DF2, RPBE are single points at those structures, and not their own minima or saddles. HSE06's rVV10 has our DFT code's own fitted damping. RPBE has no dispersion. Each value under energies includes the change that r²SCAN+rVV10 gave on a shifted 4×4 k-mesh. The periodic cell is neutral, with one guest, and the sheet free-standing, with no substrate, metal film or field. Energies are static, with no zero-point or thermal terms, and with collinear spin and no spin–orbit coupling.", "search": "The learned potential PET-MAD-S 1.6 proposed the structures: it dropped the atom on up to ten spots of each face (or of one, where they're alike) and put it at 16 random places in the sheet, all within 2.3 Å of the defect's middle, and relaxed 15 ways through, of which 1 had its minima relaxed in DFT. The minima and tops given here were then relaxed in r²SCAN+rVV10, with every atom free and the cell fixed, the tops by a climbing elastic band. The atom was also dropped into the widest channel in r²SCAN+rVV10 itself. The path is the lowest over all those hops, which may be joined through copies by symmetry. Hops that looked far lower than the highest weren't climbed. No path was tried on which the atom stays behind in place of one of the sheet's, so a lower route may exist.", "lab_check": "The barriers are unchecked, as we found no measured one for a metal's passage through a known opening. Against related measurements, mostly on supported sheets or bulk crystals, r²SCAN+rVV10 missed two of our marks. Taking a top under the free atom's energy plus 0.3 eV as passable, it gave 4 of 5 reported outcomes (3 of them inferred with DFT's help), but not the only one that was blocked, Au at bilayer silica. For K on graphene it gave a binding 46% (0.46 eV) stronger, and a height just over 7% lower, than those on graphite, against marks of 25% and 7%. It met our marks on 6 bond lengths in graphene's holes (1.2% off on average; 4 are EXAFS fits of N-doped carbon powders) and on adatoms' sites and magnetism (5 of 6 right, but not Co's site).", "known_errors": "The search can miss a lower path or minimum. A second one, with other random starts and twice the effort, moved 5 of 58 random cases' barriers by over 0.1 eV: one down by 0.4 eV (53%), and four up by 8 to 14%. Another learned potential led DFT to a barrier over 0.1 eV lower in 2 of 27 (by 4 to 5%), and to such a deeper minimum in 1 of 28 (by 7% of its binding). Cells about twice as large moved 10 barriers by 0.05 eV on average (1.5% of their mean, but 45% of the smallest), and their binding energies by up to 7%, though the cases that depend most on the k-mesh weren't among them. In 4 cases VASP, on the same structures, differed by up to 0.02 eV in the barrier (at most 8%) and up to 0.13 eV in the binding energy (29% of that one).", "definitions": "A minimum counts if the guest has pulled none of the sheet's atoms from its place and lies within 3.1 Å of the defect's axis, or else only where no other was found. A landing is the lowest such one that an atom dropped from that side relaxed into, which can lie within the sheet, or at which the proposed paths stopped at over 0.5 Å from the middle on that side, if the way from there has the same top. A barrier is the path's top over that landing, so it leaves out the energy to get away again afterwards. The binding energy is the free atom's and the empty sheet's, less that of the deepest minimum that counts, which needn't lie on the path. A height is over the sheet's middle plane, as that lies about the atom. The solid metal is bcc V.", "empty_sheet": {"cell": "C96", "unstrained_lattice_constant_A": 2.455, "faces_are_alike": true, "widest_straight_channel_radius_to_the_nuclei_A": 1.54, "buckling_A": 0.11, "cell_moment_muB": {"r²SCAN+rVV10": 0.0, "HSE06+rVV10": 0.0, "rev-vdW-DF2": 0.0, "RPBE": 0.0}, "work_function_of_the_upper_face_eV": 4.41, "about": "The cell holds two opposed boundaries, 9.7 Å apart, and its sides were relaxed before the guest came."}, "free_atom_moment_muB": {"r²SCAN+rVV10": 5.0, "HSE06+rVV10": 5.0, "rev-vdW-DF2": 5.0, "RPBE": 5.0}, "outcome": "In r²SCAN+rVV10 the cell's moment is 3 μB at the upper landing and 1 at the top, so the barrier assumes that the spin changes freely on the way.", "energies": {"barrier_from_above_eV": {"r²SCAN+rVV10": 4.54, "HSE06+rVV10": 5.19, "rev-vdW-DF2": 3.95, "RPBE": 3.87}, "binding_energy_eV": {"r²SCAN+rVV10": 1.81, "HSE06+rVV10": 1.68, "rev-vdW-DF2": 1.97, "RPBE": 1.33}, "top_over_the_free_atom_eV": {"r²SCAN+rVV10": 2.73, "HSE06+rVV10": 3.51, "rev-vdW-DF2": 1.98, "RPBE": 2.54}, "deepest_minimum_over_the_solid_metal_eV": {"r²SCAN+rVV10": 3.1}, "top_over_the_solid_metal_eV": {"r²SCAN+rVV10": 7.64}, "deepest_minimum_over_an_adatom_on_the_perfect_sheet_eV": {"r²SCAN+rVV10": -0.73, "HSE06+rVV10": -0.92, "rev-vdW-DF2": -0.71, "RPBE": -0.67}, "top_over_an_adatom_on_the_perfect_sheet_eV": {"r²SCAN+rVV10": 3.81, "HSE06+rVV10": 4.27, "rev-vdW-DF2": 3.24, "RPBE": 3.2}}, "agreement": {"barrier_from_above": "The 4 functionals span 1.32 eV (29% of r²SCAN+rVV10's value), and agree on the sign.", "binding_energy": "The 4 functionals span 0.64 eV (35% of r²SCAN+rVV10's value), and agree on the sign.", "top_over_the_free_atom": "The 4 functionals span 1.53 eV (56% of r²SCAN+rVV10's value), and agree on the sign."}, "rates": {"about": "log₁₀ of the passages a second of an atom at the upper landing, by Arrhenius's law with an assumed, and not calculated, attempt frequency of 10¹³ per second. It leaves out getting away on the far side, and the atom's leaving by easier ways.", "at_100_C": {"r²SCAN+rVV10": -48.3, "HSE06+rVV10": -57.1, "rev-vdW-DF2": -40.3, "RPBE": -39.3, "spread_in_decades": 17.8}, "at_400_C": {"r²SCAN+rVV10": -21.0, "HSE06+rVV10": -25.9, "rev-vdW-DF2": -16.6, "RPBE": -16.0, "spread_in_decades": 9.9}}, "landing_from_above": {"height_A": 1.53, "nearest_neighbours_A": {"C": [2.21, 2.23, 2.23, 2.3, 2.3, 2.36, 2.36]}, "guest_hirshfeld_moment_muB": 2.93, "guest_bader_charge_e": 1.12, "largest_move_of_a_sheet_atom_A": 0.25, "cell_moment_muB": {"r²SCAN+rVV10": 3.0, "HSE06+rVV10": 3.0, "rev-vdW-DF2": 3.0, "RPBE": 3.0}, "work_function_of_the_upper_face_eV": 3.8}, "top_of_the_path": {"height_A": 0.45, "nearest_neighbours_A": {"C": [1.77, 1.79, 2.05, 2.11, 2.11, 2.13, 2.29]}, "guest_hirshfeld_moment_muB": 1.1, "guest_bader_charge_e": 1.46, "sheet_bonds_opened": ["C–C from 1.49 to 3.02 Å"], "largest_move_of_a_sheet_atom_A": 1.83, "cell_moment_muB": {"r²SCAN+rVV10": 1.0, "HSE06+rVV10": 1.0, "rev-vdW-DF2": 0.97, "RPBE": 0.98}, "work_function_of_the_upper_face_eV": 4.28, "energy_of_bending_the_sheet_alone_eV": 7.39}, "path": {"about": "From above to below, in r²SCAN+rVV10, without the finer mesh. Energies count from the landing from above, and the images' include the smearing's entropy.", "steps": [{"minimum_eV": 0.0, "height_A": 1.53, "nearest_neighbours_A": {"C": [2.21, 2.23, 2.23, 2.3, 2.3, 2.36, 2.36]}}, {"hop": "climbed", "top_eV": 4.58, "images_height_A": [1.53, 1.56, 1.59, 1.54, 0.45, -0.94, -1.47, -1.52, -1.53], "images_eV": [0.0, 0.02, 0.14, 1.6, 4.58, 2.6, 0.32, 0.04, 0.0], "images_cell_moment_muB": [3.0, 3.0, 3.0, 3.0, 1.0, 1.1, 3.0, 3.0, 3.0]}, {"minimum_eV": 0.0, "height_A": -1.53, "nearest_neighbours_A": {"C": [2.21, 2.23, 2.23, 2.3, 2.3, 2.36, 2.36]}}], "crosses_this_far_from_the_axis_A": 0.5}, "structures": {"about": "Cartesian positions in Å, from r²SCAN+rVV10, of the guest and of 24 of the sheet's atoms about its way.", "cell": [[13.051, 0.0, 0.0], [0.0, 19.346, 0.0], [0.0, 0.0, 14.0]], "empty": ["C -2.78 1.10 0.05", "C -1.43 0.72 0.05", "C 0.95 1.38 0.04", "C -0.44 1.71 0.04", "C 1.84 2.52 0.03", "C 1.38 3.87 0.01", "C -0.92 3.08 0.02", "C 3.74 -1.10 0.05", "C 3.26 2.38 0.04", "C 3.26 -2.38 0.04", "C -2.31 -3.41 0.02", "C 2.89 0.00 0.06", "C 1.50 0.00 0.05", "C 3.74 1.10 0.05", "C 1.84 -2.52 0.03", "C -0.44 -1.71 0.04", "C 0.95 -1.38 0.04", "C -0.92 -3.08 0.02", "C 0.00 -4.16 0.01", "C 1.38 -3.87 0.01", "C -1.43 -0.72 0.05", "C -3.64 0.00 0.06", "C -2.78 -1.10 0.05", "C -3.27 -2.38 0.04"], "landing_from_above": ["V -0.05 0.00 1.39", "C -2.80 1.11 -0.12", "C -1.44 0.72 -0.19", "C 0.95 1.40 -0.14", "C -0.45 1.73 -0.16", "C 1.86 2.54 -0.07", "C 1.39 3.87 -0.04", "C -0.92 3.10 -0.08", "C 3.75 -1.11 -0.08", "C 3.26 2.39 -0.06", "C 3.26 -2.39 -0.06", "C -2.32 -3.42 -0.06", "C 2.90 0.00 -0.11", "C 1.51 0.00 -0.18", "C 3.75 1.11 -0.08", "C 1.86 -2.54 -0.07", "C -0.45 -1.73 -0.17", "C 0.95 -1.40 -0.14", "C -0.92 -3.10 -0.09", "C 0.00 -4.17 -0.04", "C 1.39 -3.87 -0.04", "C -1.44 -0.72 -0.19", "C -3.65 0.00 -0.11", "C -2.80 -1.11 -0.12", "C -3.28 -2.38 -0.08"], "top_of_the_path": ["V 0.40 -0.33 0.96", "C -2.76 1.09 0.46", "C -1.39 0.73 0.49", "C 1.05 1.67 1.14", "C -0.40 1.80 0.74", "C 1.92 2.70 0.74", "C 1.42 3.97 0.42", "C -0.90 3.14 0.53", "C 3.67 -1.11 0.79", "C 3.32 2.46 0.69", "C 3.21 -2.38 0.35", "C -2.38 -3.45 -0.25", "C 2.94 0.09 1.16", "C 1.73 0.50 1.79", "C 3.79 1.16 0.81", "C 1.85 -2.64 -0.02", "C -0.51 -1.85 -0.18", "C 0.89 -1.64 -0.16", "C -0.99 -3.18 -0.28", "C -0.02 -4.22 -0.35", "C 1.38 -3.95 -0.23", "C -1.45 -0.79 0.20", "C -3.62 -0.01 0.30", "C -2.81 -1.13 0.15", "C -3.31 -2.38 -0.08"]}, "run_times": ["relaxation with r²SCAN+rVV10 in our DFT code (2 atoms): 4 s on 8 vCPUs (AMD EPYC).", "starting structures, relaxed by the learned potential PET-MAD-S 1.6 (96 atoms): 95 s on 4 vCPUs (AMD EPYC).", "relaxation with r²SCAN+rVV10 in our DFT code (96 atoms): 37 s on 16 vCPUs (AMD EPYC).", "r²SCAN+rVV10 relaxations in our DFT code, with searches for lower electronic states, 7 runs (96 to 97 atoms): 43 to 484 s each on 16 vCPUs (AMD EPYC).", "a search for resting places and paths, by the learned potential PET-MAD-S 1.6 (97 atoms): 677 s on 8 vCPUs (AMD EPYC).", "r²SCAN+rVV10 climbing elastic band in our DFT code, with a search for lower electronic states at its top (97 atoms): 2,596 s on 16 vCPUs (Intel Xeon).", "single points in our DFT code, with searches for lower electronic states, by r²SCAN+rVV10, rev-vdW-DF2, RPBE, 4 runs (1 to 97 atoms): 229 to 355 s each on 16 vCPUs (AMD EPYC, Intel Xeon).", "HSE06+rVV10 single point in our DFT code, started from r²SCAN+rVV10's, with searches for lower electronic states, 4 runs (1 to 97 atoms): 19 to 34 s each on one H200.", "single points in our DFT code, with searches for lower electronic states, by r²SCAN+rVV10 (96 atoms): 171 s on 16 vCPUs (AMD EPYC).", "r²SCAN+rVV10 relaxation of the solid metal in our DFT code (1 atoms): 21 s on 8 vCPUs (AMD EPYC)."]}